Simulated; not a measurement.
{"formula": "AgCuPSe4", "space_group": "I-4", "property": "surface energy and work function", "of": {"face": "(0 0 1)", "terminations": ["P, with 2 Se at 1.07 Å beneath it as cut", "2 Se, with AgCu at 1.22 Å beneath it as cut"]}, "method": {"name": "r²SCAN+rVV10 on a slab", "program": "dft", "known_error": "In our r²SCAN tests, work functions were 0.2 eV too low on average and up to 0.7 (37 faces of 16 crystals), and five elements' mean surface energies within 21% of measurement; compounds' are untested."}, "notes": ["The surface stress is rough: in our test on one face of a metal, it went from 0.8 to 1.9 N/m with the mesh and the thickness.", "The cut breaks 5.4 P–Se (2.22 Å) bonds per nm², for the two new faces together.", "The slab's two sides differ, so its energy and stress are their means, and any pair of numbers is in the order of the terminations.", "The slab is bare and stoichiometric. A learned potential (PET-OMat) chose its cut and starting positions, from which r²SCAN+rVV10 relaxed it, with its middle held. A reconstruction may have been missed, and no other thickness was tried."], "caution": "Some of these results are doubtful; see the notes after them.", "structure": {"cell": {"a": 6.094, "c": 9.164}, "sites": [["Ag", "2a", 0, 0, 0], ["Cu", "2b", 0, 0, 0.5], ["P", "2c", 0, 0.5, 0.25], ["Se", "8g", 0.2092, 0.2585, 0.3672]], "relaxed_in": "r²SCAN+rVV10", "starting_structure": "a calculated one from the Alexandria database", "slab": {"atoms": 21, "thickness_A": 13.7, "surface_cell": {"a": 6.09, "b": 6.09, "gamma": 90.0}}}, "values": {"mean_surface_energy_J_per_m2": 0.46, "work_function_eV": [5.49, 5.36], "mean_tensile_surface_stress_averaged_over_directions_N_per_m": 0.7, "outer_atoms_move_out_from_slab_middle_A": [{"P": -0.49}, {"Se": -0.17}]}, "ground_state": {"method": "r²SCAN+rVV10", "program": "dft", "energy_above_hull_meV_per_atom": 45, "magnetic_order": "none"}, "notes_on_the_results": {"notes": ["Relaxing forms new Se–Se bonds of 2.36 Å.", "It moves P atoms by up to 1.1 Å, so the values are of a face that has rearranged, and may no longer end as it was cut.", "Another cut of this face gives 0.45 J/m², as the mean of its two sides.", "Another cut of this face gives 0.47 J/m², as the mean of its two sides."]}, "run_times": {"this_property": ["The learned potential PET-OMat, first guess at the structure, which DFT may not use (7 atoms): 10 s on 4 vCPUs (Intel Xeon).", "The learned potential PET-OMat, screening and relaxations of candidate slabs, 3 runs (at most 96 atoms): from 70 s (1 face) to 4.7 min (13 faces) on 16 vCPUs, summing to 7.1 min.", "r²SCAN+rVV10 relaxation in a fixed cell, 6 runs (cell with vacuum): from 57 s (21 atoms, 36 k-points, 9 steps) to 3.5 min (42 atoms, 24 k-points, 10 steps) on 16 vCPUs (AMD EPYC), summing to 12 min.", "r²SCAN+rVV10 single point, 11 runs: from 33 s (7 atoms, 1,053 k-points) to 2.0 min (42 atoms, 45 k-points, cell with vacuum) on 16 vCPUs (AMD EPYC), summing to 13 min.", "Together these used 8.7 vCPU-hours.", "These runs were for 6 cuts of its faces together."]}}